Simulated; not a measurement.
{"formula": "Al2O3", "space_group": "R-3", "property": "refractive index and optical absorption", "method": {"name": "r²SCAN by independent particles, moved to HSE06's gap, without excitons, local fields, phonons or spin–orbit coupling", "program": "dft", "known_error": "In our tests on 54 crystals with direct gaps over 1.2 eV, it missed the refractive index measured below the gap by 3% on average, while Abbe numbers were about a quarter too high, and absorption near the edge was often only half the measured."}, "notes": ["The onsets share the error of HSE06's gap. In our tests on 19 crystals other than halides to which it gave over 6 eV, HSE06 missed the measured gap, mostly an edge of absorption, by 0.65 eV on average, and was usually too narrow.", "The remaining notes are on the crystal's structure and ground state.", "The gap in r²SCAN is typically 20 to 30% too narrow, by our tests."], "values": {"refractive_index_at_long_wavelengths": 1.69, "electronic_permittivity": 2.85, "refractive_index_at_589_nm": 1.7, "refractive_index_at_589_nm_by_polarisation": {"across c": 1.71, "along c": 1.69}, "birefringence_at_long_wavelengths": 0.018, "birefringence_at_589_nm": 0.019, "abbe_number": 91, "onset_of_direct_absorption_at_1_per_μm_eV": 7.91, "onset_above_band_gap_eV": 0.04, "onset_of_direct_absorption_at_10_per_μm_eV": 8.48, "direct_absorption_at_589_nm_per_μm": 0, "efficiency_of_an_ideal_solar_cell_0.5_μm_thick_by_direct_absorption_percent": 0.0}, "measured": ["Measured on Al2O3 (sapphire, R-3c): electronic permittivity 3.071 (single crystal, extrapolated from visible refractive index, refractive index dispersion).", "Measured on Al2O3 (phase not stated): electronic permittivity 3.1 (from n squared).", "Measured on Al2O3 (phase not stated): electronic permittivity 3.05.", "Measured on Al2O3 (sapphire, R-3c): refractive index 1.761 (single crystal, at 775 nm).", "Measured on Al2O3 (corundum, R-3c): refractive index 1.769 (single crystal, at 589 nm, in the basal plane, natural yellow sapphire, Ceylon).", "Measured on Al2O3 (R-3c): refractive index 1.76 (at 590 nm, along c).", "Measured on Al2O3 (corundum, R-3c): refractive index 1.77 (298 K).", "Measured on Al2O3 (phase not stated): refractive index 1.768 (in the basal plane, within 550-650 nm).", "Measured on Al2O3 (sapphire, R-3c): refractive index 1.77 (single crystal, at 500 nm, along c).", "Measured on Al2O3 (phase not stated): refractive index 1.7 (mean value over 0.22-4.5 um).", "Measured on Al2O3 (sapphire, R-3c): refractive index 1.7686 (at 589.3 nm, in the basal plane, 293 K).", "Measured on Al2O3 (phase not stated): refractive index 1.76 (along c, within 550-650 nm).", "Measured on Al2O3 (corundum, R-3c): size of the birefringence 0.008 (ruby and sapphire varieties).", "Measured on Al2O3 (sapphire, R-3c): size of the birefringence 0.0079 (single crystal, at 900 nm)."], "structure": {"cell": {"a": 4.802, "c": 13.406}, "sites": [["Al", "3a", 0, 0, 0], ["Al", "3b", 0, 0, 0.5], ["Al", "6c", 0, 0, 0.1932], ["O", "18f", 0.0119, 0.3124, 0.0918]], "relaxed_in": "r²SCAN", "starting_structure": "a calculated one from the Alexandria database"}, "ground_state": {"method": "r²SCAN", "program": "dft", "energy_above_hull_meV_per_atom": 79, "magnetic_order": "none"}, "notes_on_the_results": {"notes": ["Every transition is moved up by 0.99 eV, which makes the least direct gap 7.90 eV, as in HSE06. The band gap in HSE06 is 7.87 eV, and without phonons nothing is absorbed between the two.", "The transition across r²SCAN's least direct gap, at Γ, is allowed: its Kane energy 2|p|²/m is 11.79 eV, as a mean over polarisations (11 across c and 13 along c). That is summed over the 3 transitions within about 0.03 eV of the lowest.", "The polarisations' onsets lie close together: their spread, from where one reaches 1 per μm to where all do, is 0.02 eV.", "Up to 15 eV, the mean ε₂, smoothed by 0.1 eV, has a peak of 4.4 at 14.6 eV.", "The remaining notes are on the crystal's structure and ground state.", "The crystal lies 79 meV per atom above another structure of this formula, a measured one (COD 2300448) in space group R-3c."]}, "run_times": {"this_property": ["HSE06 single point with band energies, 2 runs (10 atoms, 4×4×4 k-mesh, bands at 1 k-point): 9 s each on 16 vCPUs (Intel Xeon).", "r²SCAN single point with independent-particle optics (10 atoms, 6×6×6 k-mesh, 51 bands, k·p interpolation between the k-points): 21 s on 4 vCPUs (Intel Xeon).", "r²SCAN single point with independent-particle optics (10 atoms, 6×6×6 k-mesh, 1 k-point for the optics, 19 empty bands): 8 s on 4 vCPUs (Intel Xeon).", "Together these used 6.7 vCPU-minutes."]}}